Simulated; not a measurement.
{"formula": "K4GeSe4", "space_group": "P-43n", "property": "point defect", "of": {"defect": "K vacancy", "site": ["K", "8e", 0.1498, 0.1498, 0.1498]}, "method": {"name": "r²SCAN+rVV10 supercell at one k-point, searched from several starting structures in PBEsol, corrected for its size, and set against HSE06's band edges", "program": "VASP 6.6.1, with our DFT code for the band edges and the permittivity, and pydefect 0.10.1 for the correction", "known_error": "This sort of defect wasn't checked systematically, but donors' levels deeper than 0.1 eV were 0.4 eV from measured ones on average, and anion vacancies' 0.6 eV, and localised holes were up to 0.8 eV too deep; formation energies were 0.5 eV off for Schottky and Frenkel pairs, nearly all in halides, and a like calculation of neutral oxygen vacancies was 0.8 eV off."}, "notes": ["The remaining notes are on the crystal's structure and ground state.", "The gap in r²SCAN+rVV10 is typically 20 to 30% too narrow, by our tests."], "caution": "Some of these results are doubtful; see the notes after them.", "values": {"host_band_gap_eV": 3.23, "stable_charges": [0, -1], "further_charges_may_be_stable": true, "transition_levels": [{"charges": "0/-1", "above_valence_band_eV": 1.18, "below_conduction_band_eV": 2.05, "kind": "hole localised at the defect"}], "formation_energy_with_fermi_level_at_valence_band_top_eV": {"0": 0.93, "-1": 2.11}, "formation_energy_with_fermi_level_in_mid_gap_eV": 0.49, "growth_for_these_energies": {"favours_the_defect": "most", "chemical_potentials_from_elements_at_0_K_eV": {"K": -2.27}, "in_equilibrium_with": ["solid K₂GeSe₄ from the Materials Project"]}, "opposite_growth": {"chemical_potentials_from_elements_at_0_K_eV": {"K": -1.34}, "in_equilibrium_with": ["solid K₃GeSe₃ from the Materials Project", "solid K₂Se from the Materials Project"], "adds_to_formation_energy_eV": 0.93}, "unpaired_electrons": {"0": 1, "-1": 0}, "capture_of_a_carrier": {"charge_before": 0, "captures": "electron", "zero_phonon_line_eV": 2.05, "relaxation_energy_eV": 0.75, "mean_phonon_energy_meV": 20, "huang_rhys_factor": 37.8, "classical_barrier_to_nonradiative_capture_eV": 0.57, "emission_peak_if_radiative_eV": 1.3, "emission_width_at_300_K_eV": 0.47}}, "structure": {"cell": {"a": 13.19}, "sites": [["K", "8e", 0.1498, 0.1498, 0.1498], ["K", "24i", 0.089, 0.3507, 0.8677], ["Ge", "2a", 0, 0, 0], ["Ge", "6c", 0.25, 0.5, 0], ["Se", "8e", 0.3969, 0.3969, 0.3969], ["Se", "24i", 0.0984, 0.3472, 0.614]], "relaxed_in": "r²SCAN+rVV10", "starting_structure": "a calculated one from the Materials Project"}, "ground_state": {"method": "r²SCAN+rVV10", "program": "our DFT code", "energy_above_hull_meV_per_atom": 0, "magnetic_order": "none"}, "notes_on_the_results": {"notes": ["Charges from +1 to −1 were calculated, in a supercell of 72 atoms whose images lie 13.2 Å apart. There, at one mean-value k-point, away from Γ, VASP relaxed seven defect structures with PBEsol, and then, with r²SCAN+rVV10, the best at each charge that the defect held. A relaxation stops, often at its first step in the second functional, once it is predicted to gain under 4 meV more in the first or 8 meV in the second, and that gain is counted. One that runs out of steps may have up to 50 meV left. The size correction (after Kumagai and Oba) uses a static permittivity of 6.6. Of two sites it is on the one that is lowest at a charge of −1, by 0.10 eV in PBEsol. Its other charges were started only there, and on another site its levels may differ.", "Aligned by the mean electrostatic potential, HSE06's valence-band top lies 0.35 eV below r²SCAN+rVV10's, and its conduction-band bottom 0.26 eV above r²SCAN+rVV10's, whose gap is 2.62 eV with the supercell's settings. Unless it is said below, a deep level stays put while those edges move, so its depth changes by that edge's shift.", "At the level (0/−1) the hole is localised on a pair of Se that were 3.78 Å apart. Its energy is taken from the orbital that it empties, in the distorted cell with that orbital filled, since r²SCAN would spread it out, and moves with the valence-band top from r²SCAN to HSE06. It isn't known whether the defect can turn positive, since no starting structure put a second hole into the first one's distortion.", "At a charge of −1, its 6 nearest Se (at first 3.36 to 3.45 Å away) move about 0.1 Å outwards, and its nearest Ge (at first 3.42 Å away) moves about 0.05 Å inwards. At a charge of 0 the defect has the localised hole. It is shared by two Se, which close from 3.78 to 3.31 Å and hold 48% and 40% of its orbital.", "At a charge of 0 the defect can capture an electron from the conduction-band bottom, which frees 2.05 eV. The atoms then move, by 4.7 amu^½ Å in mass-weighted distance, and give 0.75 eV to phonons, so the emission peaks at 1.30 eV. Of that relaxation, 0.17 eV is the correction for the cell's size, mostly for the ions' polarisation beyond it. The motion and its forces are only those within the cell. By the forces that set off that motion, the phonons' mean energy is 20 meV, and so the Huang–Rhys factor is 38. That makes the band 0.29 eV wide at half its height in the cold, and 0.47 eV at 300 K. The two states' parabolas cross 0.57 eV up, which is the classical barrier to capture without light. Any error in HSE06's gap passes into these energies. Stiff modes rule the phonons' mean energy, so the Huang–Rhys factor is a lower bound. The electron is taken from its band's edge, though by this method it first traps itself in this crystal, by 0.49 eV, which would lower the zero-phonon line by as much. In our tests in GaN, this method's emission peaks were 0.15 to 0.9 eV too low.", "By this method a hole also traps itself in the perfect crystal, by 0.50 eV, so no more than the rest of its depth binds it to the defect.", "With the Fermi level less than 1.12 eV below the conduction-band bottom its energy is below zero, so it would form until it had pushed the Fermi level back.", "HSE06 often makes so wide a gap too narrow, by a few tenths of an eV or, in the widest, by over 2 eV, so levels may lie further from one edge or both than is given, and one just inside the true gap may be missed. The edges' error also passes into the formation energies of charged states, and of those with a shallow or localised carrier."]}, "run_times": {"this_property": ["Our DFT code, r²SCAN single point (72 atoms, 4 k-points): 59 s on 4 vCPUs (Intel Xeon).", "Our DFT code, r²SCAN single point (72 atoms, 3×3×3 k-mesh): 55 s on 16 vCPUs (Intel Xeon).", "Our DFT code, r²SCAN single point with band energies, 4 runs (72 atoms): from 40 s (4 k-points, bands at 7 k-points) to 63 s (4 k-points, bands at 6 k-points) on 16 vCPUs (Intel Xeon), summing to 3.5 min.", "Our DFT code, HSE06 single point with band energies (72 atoms, 4 k-points, bands at 1 k-point): 46 min on 32 vCPUs (Intel Xeon).", "Our DFT code, r²SCAN DFPT Γ-point phonons, permittivity and Born charges with their ground state (72 atoms, 2×2×2 k-mesh, 4×4×4 k-mesh for the field's response in a reduced basis): 2.3 h on 32 vCPUs (Intel Xeon).", "pydefect, finite-size charge corrections, 15 runs: 2 to 6 s each on 4 vCPUs (Intel Xeon), summing to 59 s.", "Its runs, timed or not, include those on the perfect crystal, and any on an element, but not those behind its hull of competing phases."]}}